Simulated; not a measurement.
{"material": "amorphous Ta₆₇Hf₃₃ oxide", "nominal_atomic_percent": {"Hf": 9.9, "O": 70.01, "Ta": 20.09}, "how_its_cells_were_made": "The learned potential PET-MAD-S 1.6 cooled 6 melts of about 100 atoms (starting temperature 4500 K) at 98 to 99 K/ps, with its pressure corrected to DFT's, to 45% of their starting temperature, and then to 300 K in a few ps. VASP, in r²SCAN+rVV10 without spin, then relaxed each glass's atoms and volume at 0 K. Springs kept the hot anions from pairing. So fast a quench leaves more disorder than a real glass has, and the composition may really crystallise or unmix.", "cell": "Number 3 of 6. One cell's values scatter about the glass's.", "atoms_in_the_cell": {"Hf": 10, "O": 70, "Ta": 20}, "structure": {"method": "A learned potential's quench, last relaxed in r²SCAN+rVV10 by our DFT code.", "cubic_cell_side_angstrom": 10.962, "positions_angstrom": {"Hf": [[3.79, 7.19, 3.81], [1.76, 4.97, 9.56], [6.18, 8.84, 5.74], [5.18, 2.48, 7.12], [10.89, 0.97, 1.22], [10.82, 8.97, 10.26], [8.2, 0.96, 6.98], [2.36, 5.13, 6.35], [6.2, 4.31, 3.6], [5.26, 0.0, 0.22]], "O": [[10.93, 4.49, 10.26], [3.18, 6.69, 5.6], [9.1, 8.66, 9.28], [10.56, 7.69, 0.82], [1.76, 2.98, 8.87], [0.7, 10.14, 5.01], [1.26, 10.54, 1.95], [8.07, 0.22, 3.85], [10.94, 8.37, 7.24], [6.12, 3.9, 5.78], [9.97, 3.97, 3.93], [4.15, 1.59, 0.79], [5.24, 6.29, 10.4], [1.29, 1.57, 10.8], [9.58, 10.53, 6.73], [5.99, 6.79, 6.5], [9.54, 2.35, 8.18], [5.44, 10.32, 4.6], [1.81, 8.86, 10.84], [2.3, 6.19, 0.22], [1.94, 6.03, 2.95], [4.17, 4.91, 3.69], [6.82, 1.38, 10.86], [6.24, 0.18, 2.09], [0.85, 5.12, 7.71], [4.42, 2.59, 8.96], [4.06, 6.85, 1.79], [9.84, 10.24, 0.7], [7.5, 5.54, 4.71], [6.59, 7.79, 8.85], [8.29, 6.23, 0.06], [2.2, 9.72, 7.55], [3.33, 5.69, 8.21], [1.57, 4.1, 4.71], [8.01, 8.16, 5.23], [2.76, 1.15, 4.2], [3.85, 8.15, 9.33], [5.21, 4.38, 1.47], [7.06, 5.81, 2.3], [0.37, 6.19, 5.59], [8.85, 5.84, 7.28], [0.1, 1.57, 3.16], [4.35, 9.34, 0.94], [9.75, 6.76, 3.59], [0.15, 10.74, 9.1], [3.36, 0.19, 9.72], [7.04, 2.47, 8.08], [3.02, 3.96, 10.91], [6.54, 1.39, 5.83], [2.51, 3.41, 2.39], [0.83, 1.2, 7.18], [5.73, 7.62, 4.04], [3.57, 3.44, 6.08], [5.0, 2.45, 3.79], [9.25, 1.93, 5.55], [4.68, 8.62, 7.13], [7.12, 9.98, 7.15], [7.36, 3.91, 10.53], [7.44, 2.77, 3.4], [4.3, 0.65, 7.05], [10.67, 5.15, 1.81], [9.81, 1.92, 10.55], [6.01, 5.08, 8.2], [2.98, 9.03, 3.7], [8.09, 8.77, 2.51], [8.21, 0.35, 9.0], [8.95, 1.29, 1.89], [0.09, 6.86, 9.39], [5.58, 10.26, 9.28], [7.21, 9.78, 0.13]], "Ta": [[7.94, 7.22, 3.64], [0.22, 1.75, 8.95], [3.9, 10.16, 8.12], [7.09, 5.29, 6.66], [3.29, 5.0, 1.6], [0.21, 5.42, 3.69], [6.28, 0.88, 3.97], [10.16, 6.0, 0.22], [1.9, 10.52, 3.66], [3.16, 2.07, 10.25], [7.45, 9.5, 9.07], [10.59, 6.58, 7.38], [3.13, 3.02, 4.14], [9.33, 2.18, 3.76], [8.09, 10.47, 1.71], [6.57, 5.38, 0.4], [5.02, 6.86, 8.33], [0.41, 10.32, 6.92], [8.02, 2.22, 9.8], [3.36, 7.96, 0.18]]}}, "density": {"method": "The volume that VASP's r²SCAN+rVV10 gave after the learned potential's quench.", "known_error": "It was 4% from the measured density (root mean square) in 45 oxide glasses and dense films.", "g_per_cm3": 8.22}, "thermal_conductivity": {"method": "Calculated by the harmonic theory of Allen and Feldman, in r²SCAN+rVV10 without spin, by our plane-wave PAW DFT code. That relaxed the cell's atoms again at its volume, to 0.003 eV/Å, and found its force constants by perturbation theory, at 500 eV and Γ. They were interpolated to 4×4×4 wavevectors, with the long-ranged forces of the Born charges. A mode's diffusivity sums its couplings to the others by the heat flux, and we gave that sum's delta function a Gaussian's standard deviation of 1.1 meV, which is four spacings of the lower half of the modes. The modes have Bose–Einstein statistics, and the structure is frozen at every temperature. Anharmonicity, the long free paths of sound waves, any electrons' heat and a film's interfaces are left out.", "known_error": "It usually reads low, and it failed its check on films. For about 55 bulk oxide glasses at room temperature, it gave a median 0.8 of the measured value, and 0.65 to 1.1 for eight in ten. About a quarter of those were measured as diffusivities, which we multiplied by our own heat capacities. For 19 oxide and nitride films the median was 0.8 too, but that range was 0.5 to 1.6, and it predicted the changes between one laboratory's films no better than assuming none. In–Zn and In–Ga–Zn oxides read 0.45 to 0.75, and no oxide of Hf or Zr could be checked. Other temperatures are nearly unchecked, and the cold values can be much lower still, as Si₃N₄'s was at 100 K.", "at_300_k_w_per_m_k": 0.75, "along_x_y_and_z_at_300_k_w_per_m_k": [0.752, 0.724, 0.774], "by_temperature_w_per_m_k": {"100 K": 0.394, "150 K": 0.525, "200 K": 0.622, "250 K": 0.695, "300 K": 0.75, "400 K": 0.823, "500 K": 0.866, "600 K": 0.893}}, "dielectric_response": {"method": "Perturbation theory in r²SCAN+rVV10 by our DFT code, on a shifted 2×2×2 mesh, with the ions' part from the harmonic modes at Γ. One soft mode can dominate that part in a cell.", "known_error": "These weren't themselves checked against measurements. In 356 oxide cells both constants were a median 2% above those of a method in VASP, whose static constant erred by about 25% against measured oxides. That one was 1.6 to 1.8 times too high for five of nine films with much La or Zr, and only 0.4 to 0.6 of the four highest measured constants, those of Nb₂O₅, SrTa₂O₆, LaLuO₃ and a bismuth borate.", "electronic_dielectric_constant": 4.39, "static_dielectric_constant": 20.1, "mean_born_charges_e": {"Hf": 5.25, "O": -2.51, "Ta": 6.15}}, "run_times": ["r²SCAN+rVV10 relaxation, perturbation theory with a field and Allen–Feldman sums in our DFT code (100 atoms): 833 s on 16 vCPUs (AMD EPYC)."]}